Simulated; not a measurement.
{"formula": "RhPtZn4Ge2", "space_group": "P-6m2", "property": "orbital make-up of the electronic states", "method": {"name": "r²SCAN, with Löwdin's projections of the states", "program": "our DFT code", "known_error": "In our tests on 61 crystals, our DFT code and VASP agreed within 0.05 eV on a centre and 1 point on a share nine times in ten, but another choice of orbitals often changes a share by 10 to 60% of itself, and typically moves a centre by 0.1 eV, or by 0.3 for an early metal's d and 0.7 for a metal's p."}, "notes": ["Our DFT code projects the states on free atoms' orbitals, made orthogonal by Löwdin's method, and our own script averages over energy, so counts and shares are approximate.", "A shell's centre is the mean energy of the middle 80% of its filled states, over all its element's atoms, and its marks are the means around their 10% and 90% points. Its count includes its share of the bonds, so a formally empty shell has one too.", "In our tests against measurement (in arXiv:1505.05245 and arXiv:2007.11150), r²SCAN put the d states of Zn and Cd 1.6 to 3.2 eV too high.", "Energies are from the Fermi level, and states are counted down to −12 eV, or −17 for Zn 3d, Ge 4s and Ge 4p. A shell may have gaps between its marks, so its centre is a mean and needn't be a level. Weight in a distant band can pull a mark far out, and the centre too.", "Densities of states are of both spins, and are converged to about 5%, except beside narrow peaks and in dips. Those at the Fermi level are averaged over about 0.1 eV, so beside a steep edge they take in its tail.", "The rest of the states lies in shells that aren't named, such as most elements' outer s, or in no orbital, as between the atoms. Most metals' empty p shells aren't projected on, so their neighbours' counts and shares take in part of that weight.", "These states are calculated without spin–orbit coupling, which would split Pt 5d."], "values": {"filled_shells": {"Rh 4d": {"electrons_per_atom": 8.6, "centre_eV": -3.26, "lower_mark_eV": -5.9, "upper_mark_eV": -1.5}, "Pt 5d": {"electrons_per_atom": 9.1, "centre_eV": -4.65, "lower_mark_eV": -7.0, "upper_mark_eV": -2.5}, "Zn 3d": {"electrons_per_atom": 10.0, "centre_eV": -7.86, "lower_mark_eV": -8.3, "upper_mark_eV": -7.2}, "Ge 4s": {"electrons_per_atom": 1.6, "centre_eV": -9.49, "lower_mark_eV": -11.5, "upper_mark_eV": -3.1}, "Ge 4p": {"electrons_per_atom": 3.3, "centre_eV": -4.25, "lower_mark_eV": -8.0, "upper_mark_eV": -1.0}}, "states_at_the_fermi_level_per_eV_per_atom": 0.19, "mean_states_per_eV_per_atom_in_ranges_from_the_fermi_level": {"−1.5 to 0 eV": 0.31, "−0.3 to 0 eV": 0.17, "0 to 0.3 eV": 0.17, "0 to 1.5 eV": 0.3}, "shares_at_the_fermi_level_percent": {"Ge 4p": 35, "Rh 4d": 18, "Ge 4s": 11, "Pt 5d": 10, "Zn 3d": 1, "the rest": 25}, "states_at_the_fermi_level_per_eV_per_atom_of_its_element": {"Rh 4d": 0.27, "Pt 5d": 0.15, "Zn 3d": 0.005, "Ge 4s": 0.084, "Ge 4p": 0.26}}, "structure": {"cell": {"a": 4.208, "c": 8.087}, "sites": [["Rh", "1a", 0, 0, 0], ["Pt", "1d", "1/3", "2/3", 0.5], ["Zn", "2g", 0, 0, 0.3194], ["Zn", "2h", "1/3", "2/3", 0.1703], ["Ge", "1e", "2/3", "1/3", 0], ["Ge", "1f", "2/3", "1/3", 0.5]], "relaxed_in": "r²SCAN", "starting_structure": "a calculated one from the Open Quantum Materials Database"}, "ground_state": {"method": "r²SCAN", "program": "our DFT code", "energy_above_hull_meV_per_atom": 71, "magnetic_order": "none"}, "notes_on_the_results": {"notes": ["Within 1.5 eV of the Fermi level the density of states, per eV and atom and averaged over about 0.1 eV, is highest (0.58) at −1.30 eV. Within 1.5 eV of the Fermi level it is lowest (0.15) at −0.30 eV."]}, "run_times": {"this_property": ["Our DFT code, r²SCAN single point with density of states (8 atoms, 500 k-points, 2,592-point k-mesh for the density of states): 62 s on 4 vCPUs (AMD EPYC)."]}}